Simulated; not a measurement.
{"formula": "Cs4Rb3AgF8", "space_group": "C2/m", "property": "electric field gradients and quadrupole couplings", "method": {"name": "r²SCAN", "program": "dft", "known_error": "In our tests on 74 crystals, 83 quadrupole couplings of various elements lay typically 10% from the measured ones, and within 25% four times in five, though small ones can be far off."}, "notes": ["The gradients are for atoms at rest. Vzz is the tensor's principal value of largest size. A coupling is the size of eQVzz/h, for the isotope's tabulated quadrupole moment Q (Stone, IAEA, INDC(NDS)-0833, 2021). A site's number counts its element's sites in the structure's order.", "The remaining notes are on the crystal's structure and ground state.", "r²SCAN puts Cu's and Ag's filled d levels too high, so such a compound's gap is typically 1 to 2 eV too narrow, and can close."], "caution": "Some of these results are doubtful; see the notes after them.", "structure": {"cell": {"a": 14.088, "b": 8.043, "c": 8.063, "beta": 124.55}, "sites": [["Cs", "2a", 0, 0, 0], ["Cs", "2b", 0, 0.5, 0], ["Cs", "4f", 0.25, 0.25, 0.5], ["Rb", "2c", 0, 0, 0.5], ["Rb", "4e", 0.25, 0.25, 0], ["Ag", "2d", 0, 0.5, 0.5], ["F", "4i", 0.2471, 0, 0.2349], ["F", "4i", 0.2436, 0, 0.7561], ["F", "8j", 0.0056, 0.2714, 0.7231]], "relaxed_in": "r²SCAN", "starting_structure": "a calculated one from the Alexandria database"}, "values": {"sites": {"Cs1": {"Vzz_1e21_V_per_m2": -10.5, "asymmetry": 0.21, "isotope": "133Cs", "quadrupole_coupling_size_MHz": 0.872, "highest_NQR_line_MHz": 0.186}, "Cs2": {"Vzz_1e21_V_per_m2": -10.7, "asymmetry": 0.66, "isotope": "133Cs", "quadrupole_coupling_size_MHz": 0.886, "highest_NQR_line_MHz": 0.181}, "Cs3": {"Vzz_1e21_V_per_m2": -6.99, "asymmetry": 0.88, "isotope": "133Cs", "quadrupole_coupling_size_MHz": 0.58, "highest_NQR_line_MHz": 0.114}, "Rb1": {"Vzz_1e21_V_per_m2": 5.58, "asymmetry": 0.89, "Vzz_axis": "at 54° to its shortest bond (to F)", "isotope": "87Rb", "quadrupole_coupling_size_MHz": 18.0, "highest_NQR_line_MHz": 10.1}, "Rb2": {"Vzz_1e21_V_per_m2": 4.47, "asymmetry": 0.4, "Vzz_axis": "at 61° to its shortest bond (to F)", "isotope": "87Rb", "quadrupole_coupling_size_MHz": 14.4, "highest_NQR_line_MHz": 7.41}, "Ag": {"Vzz_1e21_V_per_m2": 7.52, "asymmetry": 0.17}, "F1": {"Vzz_1e21_V_per_m2": 1.72, "asymmetry": 0.03}, "F2": {"Vzz_1e21_V_per_m2": 0.39, "asymmetry": 0.11}, "F3": {"Vzz_1e21_V_per_m2": 4.14, "asymmetry": 0.11}}}, "ground_state": {"method": "r²SCAN", "program": "dft", "energy_above_hull_meV_per_atom": 48, "magnetic_order": "none"}, "notes_on_the_results": {"notes": ["Where the asymmetry is near 1, Vzz's sign and axis say little."]}, "run_times": {"this_property": ["r²SCAN single point with electric field gradients (16 atoms, 120 k-points): 12 s on 16 vCPUs (Intel Xeon)."]}}